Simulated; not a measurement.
{"formula": "UBi2", "space_group": "P4/nmm", "property": "magnetic ground state among collinear orders", "method": {"name": "r²SCAN+rVV10", "program": "dft", "known_error": "On compounds of Ce, Yb and the actinides in our tests, it told rightly whether a magnet has a net moment or is an antiferromagnet in 29 of 41, and gave moments to 30 of 43 that have no magnetic order."}, "notes": ["The moments are spins alone, and a site's is that within a sphere whose radius is about 0.4 of its atom's shortest bond.", "The values with spin–orbit coupling rest on a further run, with no atom moved and the spins started along c. All the others leave it out.", "A partly filled 5f shell has several states in r²SCAN, and a calculation can end in one that is up to 0.1 eV per atom above the lowest, with another gap and another ranking of the magnetic orders. In our tests, r²SCAN's volumes for metals with moments on uranium ran from 4% too small to 7% too large.", "The moments on uranium are the spins alone, without the orbital moment, which opposes the spin and is usually as large or larger. The real moments on uranium, and their order, may be quite different, and in many such metals they vanish.", "The fillings of the 5f orbitals in these states weren't compared, so some of the difference between them may not be a coupling of the spins.", "DFT can miss strong correlation in the 5f bands of uranium, so the real states at the Fermi level may be quite different.", "r²SCAN+rVV10 can give a metal moments that are too large, or that the real one lacks, and can choose the wrong order."], "caution": "Some of these results are doubtful; see the notes after them.", "values": {"magnetic_order": "antiferromagnetic", "kind_of_order_is_decided_in_this_method": true, "net_moment_μB_per_formula_unit": 0.0, "site_moments_μB": {"U": [2.49, -2.49]}, "with_spin_orbit": {"sizes_of_spin_moments_μB": {"U": 2.34}}, "without_it_on_the_same_k_points": {"sizes_of_spin_moments_μB": {"U": 2.5}}, "list_of_orders_from_another_structure_or_filling": [{"order": "the ground state's order (spins opposed in half of the U–U pairs at 4.47 Å, half at 5.05 Å and half at 6.06 Å)", "energy_meV_per_magnetic_atom": -134}, {"order": "spins opposed in all of the U–U pairs at 4.47 Å, half at 5.05 Å and half at 6.06 Å", "energy_meV_per_magnetic_atom": -36}, {"order": "spins opposed in none of the U–U pairs at 4.47 Å, all at 5.05 Å and all at 6.06 Å", "energy_meV_per_magnetic_atom": -26}, {"order": "spins opposed in none of the U–U pairs at 4.47 Å, none at 5.05 Å and all at 6.06 Å", "energy_meV_per_magnetic_atom": -15.7}, {"order": "parallel spins", "energy_meV_per_magnetic_atom": 0}]}, "structure": {"origin_choice": 2, "cell": {"a": 4.475, "c": 9.093}, "sites": [["U", "2c", 0.25, 0.25, 0.2848], ["Bi", "2a", 0.75, 0.25, 0], ["Bi", "2c", 0.25, 0.25, 0.6431]], "relaxed_in": "r²SCAN+rVV10", "starting_structure": "a measured one from the Crystallography Open Database"}, "measured": ["The measured magnetic order is antiferromagnetic, with k = (0, 0, 0), by neutron diffraction, on a single crystal, at low temperature (Miao et al., arXiv:1906.09474, 2019).", "The measured ordered moment of its U atoms is 2.1 μB (quoted by Wysokiński, arXiv:1712.02534, 2017). In U the orbital moment opposes the spin and is often the larger, so the measured moment can't be compared with a calculated spin, and any nearness of the two is chance.", "A real order can be non-collinear, or repeat over a longer distance than any of the few arrangements that are calculated.", "An ordered moment that is measured by neutrons includes the orbital part, and in an antiferromagnet is lowered by zero-point fluctuations of the spins, while a calculated one is the spin within a sphere."], "ground_state": {"method": "r²SCAN+rVV10", "program": "dft", "energy_above_hull_meV_per_atom": 0}, "notes_on_the_results": {"notes": ["By their coarse meshes of k-points, the list's energies can be several meV off.", "Spins are opposed in half of the U–U pairs at 4.48 Å and in half at 5.03 Å. The spins form (100) layers 2.2 Å apart, two up and two down.", "This is the lowest state found from seven collinear starts. The list's distances and energies, per U, are from rougher runs with fewer k-points, on the structure to which parallel spins first relaxed. With the two compared states relaxed and with the full k-points, this state lies 41 meV per U below parallel spins. The list leaves out further states, from −15.5 up.", "Parallel spins gain 102 meV per U by a distortion that changes the crystal's symmetry, to which an opposed order led, and the comparison allows for that. Much of that gain may come from another filling of the f orbitals, and not from the atoms' moves.", "In its magnetic order, a distortion strains the crystal by up to 1.7% and shifts atoms by up to 0.02 Å, which is averaged out in the structure that is given.", "The list is from before parallel spins gained 102 meV per U, so its differences hold much of that gain, and aren't couplings of the spins."]}}